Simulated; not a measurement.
{"formula": "Li6NI3", "space_group": "I4/m", "property": "Bader charges", "method": {"name": "r²SCAN, with Bader's analysis of the density", "program": "our DFT code", "known_error": "In our tests on over 100 crystals, our DFT code's and VASP's mean charges of an element differed by 0.01 e in the median, and by about 0.3 e at most, in perchlorates, where our DFT code's match a calculation with all the electrons."}, "notes": ["A Bader charge is not an oxidation state: in a salt it's usually smaller, and in an alloy it also counts how the atoms share the space.", "Our own script averages the atoms' charges, and gives any maximum of the density on a bond between two like atoms of a non-metal or metalloid to those atoms.", "The values leave out spin–orbit coupling.", "The remaining notes are on the crystal's structure and ground state.", "The gap in r²SCAN is typically 20 to 30% too narrow, by our tests."], "caution": "The crystal's structure or ground state is in some doubt; see the notes after the results.", "values": {"mean_charges_e": {"Li": 0.89, "N": -2.51, "I": -0.94}, "mean_basin_volumes_Å3": {"Li": 4.1, "N": 31.8, "I": 53.0}}, "structure": {"cell": {"a": 6.713, "c": 9.568}, "sites": [["Li", "4e", 0, 0, 0.2007], ["Li", "8h", 0.1163, 0.2629, 0], ["N", "2a", 0, 0, 0], ["I", "2b", 0, 0, 0.5], ["I", "4d", 0, 0.5, 0.25]], "relaxed_in": "r²SCAN", "starting_structure": "a calculated one from the Materials Project"}, "ground_state": {"method": "r²SCAN", "program": "our DFT code", "energy_above_hull_meV_per_atom": 15, "magnetic_order": "none"}, "notes_on_the_results": {"notes": ["The remaining notes are on the crystal's structure and ground state.", "The crystal's relaxation began in space group Cm with 10 atoms in the primitive cell, and ended within 0.03 Å of the higher symmetry of space group I4/m.", "The competing phase LiI in space group P6_3mc has its ions in tetrahedra, and isn't the usual form, which is rock salt."]}, "run_times": {"this_property": ["Our DFT code, r²SCAN single point with Bader charges (10 atoms, 192 k-points): 25 s on 4 vCPUs (Intel Xeon)."]}}